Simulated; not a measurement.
{"formula": "C22H19CuN3O5S", "space_group": "P1", "property": "effective masses", "method": {"name": "r²SCAN+rVV10 without spin–orbit coupling or phonons, as the bare bands' conductivity masses, averaged over each edge's carriers at 300 K", "program": "The DFT code and BoltzTraP2 26.3.1"}, "notes": ["A carrier's mass is the harmonic mean over directions.", "The distance to the next band is the least at one k-point, among the states within 0.1 eV of the edge.", "A density-of-states mass is that of one band with both spins which would hold as many carriers.", "The moments are held in their order, which a real crystal may have lost at 300 K. Another order, even of nearly the same energy, can halve or double a heavy mass.", "Values are capped at 50 mₑ. A heavier mass is only rough, and the interpolation's noise can make it far too light.", "Coordinates of k are in the reciprocal axes of the conventional cell.", "The remaining notes are on the crystal's structure and ground state.", "r²SCAN binds monovalent Cu in oxides too weakly against divalent Cu and the metal, by about 0.1 eV for each Cu atom in our test against measurement. So it makes Cu₂O unstable against CuO and Cu, though the real one is stable.", "Without a U, the gap in r²SCAN+rVV10 of a compound with moments on an open d shell can be several times too narrow.", "r²SCAN+rVV10 can choose the wrong magnetic order, or give one to a crystal that really has none."], "caution": "Some of these results are doubtful; see the notes after them.", "structure": {"cell": {"a": 6.164, "b": 8.993, "c": 10.163, "alpha": 107.78, "beta": 105.27, "gamma": 103.92}, "sites": [["N", "1a", 0.0017, 0.0026, -0.0023], ["N", "1a", 0.088, 0.7693, 0.7492], ["N", "1a", 0.7427, 0.8075, 0.5596], ["H", "1a", 0.0937, 0.386, -0.0068], ["H", "1a", 0.206, 0.4291, 0.3565], ["H", "1a", 0.309, 0.1833, 0.871], ["H", "1a", 0.2737, 0.1873, 0.6468], ["H", "1a", 0.2924, 0.8214, 0.964], ["H", "1a", 0.3153, 0.3128, 0.0773], ["H", "1a", 0.3512, 0.7759, 0.2439], ["H", "1a", 0.4505, 0.4954, 0.6233], ["H", "1a", 0.4488, 0.0958, 0.1855], ["H", "1a", 0.4797, 0.9086, 0.5208], ["H", "1a", 0.5309, 0.6444, 0.8916], ["H", "1a", 0.5659, 0.5994, 0.1344], ["H", "1a", 0.6814, 0.3591, 0.7937], ["H", "1a", 0.7734, 0.2661, 0.4289], ["H", "1a", 0.8337, 0.4675, 0.707], ["H", "1a", 0.8852, 0.288, 0.7204], ["H", "1a", 0.8786, 0.4643, 0.1774], ["H", "1a", 0.965, 0.2201, 0.1382], ["H", "1a", 0.9463, 0.017, 0.4018], ["Cu", "1a", 0.8753, 0.901, 0.7807], ["C", "1a", 0.0424, 0.6883, 0.6032], ["C", "1a", 0.1063, 0.5066, 0.3946], ["C", "1a", 0.1288, 0.0702, 0.4092], ["C", "1a", 0.1393, 0.2748, 0.9915], ["C", "1a", 0.1682, 0.5871, 0.5509], ["C", "1a", 0.1782, 0.0449, 0.2797], ["C", "1a", 0.2592, 0.7534, 0.8486], ["C", "1a", 0.3132, 0.1662, 0.5461], ["C", "1a", 0.3484, 0.5717, 0.6586], ["C", "1a", 0.392, 0.6532, 0.8065], ["C", "1a", 0.4105, 0.1157, 0.2864], ["C", "1a", 0.4958, 0.7543, 0.3139], ["C", "1a", 0.5475, 0.2382, 0.5555], ["C", "1a", 0.5662, 0.8293, 0.4686], ["C", "1a", 0.5926, 0.2113, 0.4238], ["C", "1a", 0.6126, 0.6553, 0.2533], ["C", "1a", 0.7036, 0.1251, 0.9187], ["C", "1a", 0.7465, 0.3438, 0.7023], ["C", "1a", 0.7981, 0.6285, 0.3473], ["C", "1a", 0.8563, 0.7087, 0.501], ["C", "1a", 0.9284, 0.5264, 0.2963], ["C", "1a", 0.9536, 0.1591, 0.0244], ["O", "1a", 0.1447, 0.1888, 0.8502], ["O", "1a", 0.5909, 0.2177, 0.9552], ["O", "1a", 0.6308, 1.0034, 0.793], ["O", "1a", 0.7224, 0.9207, 0.1294], ["O", "1a", 0.9672, 0.7531, 0.0569], ["S", "1a", 0.9436, 0.9163, 0.1053]], "relaxed_in": "r²SCAN+rVV10", "starting_structure": "a measured one from the Crystallography Open Database"}, "values": {"electron_mass_mₑ": "over 50", "electron_masses_by_direction_mₑ": {"at 8° from [011]": "over 50", "at 17° from [1−11]": "over 50", "at 21° from [110]": "over 50"}, "electron_density_of_states_mass_mₑ": 14, "effective_density_of_conduction_states_at_300_K_per_cm3": 1.3e+21, "conduction_bottom_at": "zone-boundary point k = (0.5, 0, 0)", "distance_to_the_next_conduction_band_of_its_spin_eV": 0.32, "distance_to_the_conduction_bottom_of_the_other_spin_eV": 0.31, "hole_mass_mₑ": "over 50", "hole_masses_by_direction_mₑ": {"at 3° from [011]": 22, "at 20° from [1−11]": "over 50", "at 18° from [110]": "over 50"}, "hole_density_of_states_mass_mₑ": 12, "effective_density_of_valence_states_at_300_K_per_cm3": 1.1e+21, "valence_top_at": "near k = (−0.2, 0.35, 0.07)", "distance_to_the_next_valence_band_of_its_spin_eV": 0.32, "distance_to_the_valence_top_of_the_other_spin_eV": 0.15}, "ground_state": {"method": "r²SCAN+rVV10", "program": "dft", "energy_above_hull_meV_per_atom": 224, "magnetic_order": "ferromagnetic", "kind_of_order_is_decided_in_this_method": false}, "notes_on_the_results": {"notes": ["Electrons, whose edge lies at the zone-boundary point k = (0.5, 0, 0): 78 mₑ at 8° from [011], 310 at 17° from [1−11] and 5200 at 21° from [110], with a harmonic mean of 180. Their density-of-states mass, that of one band with both spins which would hold as many carriers as all their valleys do, is 14.1 mₑ. At the edge's own wavevector, the next band of its spin lies 0.35 eV higher. Among the states within 0.1 eV of the edge, that vertical distance falls to about 0.32 eV. The other spin's edge lies about 0.31 eV higher.", "Holes, whose edge lies at a point near k = (−0.2, 0.35, 0.07): 22.1 mₑ at 3° from [011], 160 at 20° from [1−11] and 650 at 18° from [110], with a harmonic mean of 57. Their density-of-states mass, that of one band with both spins which would hold as many carriers as all their valleys do, is 12.2 mₑ. At the edge's own wavevector, the next band of its spin lies 0.38 eV lower. Among the states within 0.1 eV of the edge, that vertical distance falls to about 0.32 eV. The other spin's edge lies about 0.15 eV lower.", "HSE06 puts the conduction bottom at zone-boundary point k = (0.5, 0, −0.5), so the electrons' masses may differ from these.", "HSE06 puts the valence top at Γ, so the holes' masses may differ from these.", "The gap of these bands, 1.72 eV, is well under HSE06's, 3.22, but HSE06 can overstate the gaps of such compounds, so either may be the nearer.", "The remaining notes are on the crystal's structure and ground state.", "Its volume ends 6% smaller than in the measured structure from which it began. The calculation leaves out thermal and zero-point expansion.", "The magnetic order is undecided, since the lowest states are too close to rank with confidence."], "on_the_method": {"known_error": "We have no test on magnets or on crystals of molecules or on bands as narrow as its electrons' and holes', whose masses depend strongly on the functional, and whose real carriers often hop as small polarons."}}, "run_times": {"this_property": ["r²SCAN+rVV10 single point with band energies, 5 runs (51 atoms, 96 k-points, spin-polarised): from 77 s (bands at 40 k-points) to 3.5 min (bands at 320 k-points) on 16 vCPUs (AMD EPYC), summing to 12 min.", "BoltzTraP2, band interpolation and Boltzmann transport (51 atoms, 6 bands, 71 irreducible k-points): 4 s on 4 vCPUs (AMD EPYC).", "Together these used 3.1 vCPU-hours."]}}